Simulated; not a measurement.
{"material": "amorphous Ge₀.₅Ta₀.₅O₁.₃₇N₀.₅₉ on 4H-SiC", "family": "amorphous insulators on GaN and silicon carbide", "design": {"channel": "4H-SiC", "host": "Ta", "guest": "Ge", "share": 0.5, "nitrogen": 0.3}, "what": "one periodic stack of amorphous Ge₀.₅Ta₀.₅O₁.₃₇N₀.₅₉ and 4H-SiC(0001), with two interfaces", "formula": "Ta17C120Ge17H24N23O54Si120", "method": "Quenched from the melt with the learned potential PET-MAD, and partly relaxed in r²SCAN with the channel's inner planes held. The barriers use this stack's line-up, HSE06 edges for the channel, and dielectric-dependent PBE0 edges for the vibrating glass. The channel is two mirrored halves, whose backs are capped with hydrogen and face each other across a gap.", "check_against_measurements": {"summary": "Barriers for holes were compared with 18 photoemission values from three groups, mostly of simple oxides on GaN. A change of insulator within one group's values was 0.63 eV off, against 1.03 eV for predicting no change, but among the metal oxides alone it was hardly better than predicting no change. Barriers for electrons failed the same check (1.6 eV off, no better than no change), and oxynitrides, the interface's own dipole and the other properties are unchecked.", "properties": {"barrier for holes": {"bar": "missed, with an error in a change of 0.63 eV, where 0.5 was allowed and predicting no change gives 1.03", "least_change_taken_as_resolved": "0.65 eV"}}, "failed": {"barrier for electrons": "an error in a change of 1.63 eV, against a bar of 0.50 and 1.60 for predicting no change"}}, "known_limit": "Against 12 measured cases on GaN and SiC, ten of this method's conduction edges were within about 0.8 eV, as often high as low. MgO's was about 3 eV too low, and that of an oxide of Al and Ti 1.5 eV too high. So a change in the barrier for electrons between insulators was no better than predicting none.", "caveats": ["By our own rule, a cell is partly crystallised if its cations' strongest Bragg peak is over half a perfect crystal's. Glassy ones have 0.15 to 0.4 of it, and some lie between.", "The hybrid's gaps of these glasses can miss those of real films by about 2 eV either way. Silica's is 9.9 eV against a measured 8.9 (Afanas'ev and Stesmans, 2000), and MgO's barriers on GaN are 2.3 eV for holes and 0.1 for electrons, against a measured 1.2 and 2.8 (Supardan and colleagues, 2019)."], "quench_ps": 14.4, "partly_crystallised": false, "strongest_bragg_peak_of_the_cations": 0.456, "barriers_ev": {"electrons": 0.427, "holes": 0.997}, "r2scan_gap_at_one_k_point_ev": 0.037, "largest_force_left_ev_angstrom": 0.063, "structure_from_learned_potential": {"lattice_angstrom": [[9.228, 5.328, 0.0], [-9.228, 5.328, 0.0], [0.0, 0.0, 45.434]], "sites_fractional": [["Si", 0.999, 0.502, 0.6033], ["Si", 0.1668, 0.8364, 0.6036], ["Si", 0.9985, 0.0073, 0.6039], ["Si", 0.1666, 0.3353, 0.6042], ["Si", 0.3285, 0.6699, 0.604], ["Si", 0.3318, 0.1722, 0.6023], ["Si", 0.5016, 0.5036, 0.6042], ["Si", 0.665, 0.8355, 0.6022], ["Si", 0.5006, 0.0022, 0.6034], ["Si", 0.6587, 0.3329, 0.6039], ["Si", 0.839, 0.6769, 0.6047], ["Si", 0.8321, 0.1705, 0.6015], ["C", 0.1639, 0.6687, 0.5886], ["C", 0.3346, 0.004, 0.5899], ["C", 0.1642, 0.1694, 0.589], ["C", 0.3331, 0.5033, 0.5907], ["C", 0.4974, 0.8346, 0.5894], ["C", 0.4977, 0.3372, 0.5885], ["C", 0.6676, 0.6693, 0.5895], ["C", 0.8318, 0.0026, 0.5884], ["C", 0.6648, 0.1698, 0.5891], ["C", 0.8309, 0.5025, 0.5911], ["C", 0.0024, 0.8412, 0.5896], ["C", 0.0011, 0.3369, 0.5894], ["Si", 0.166, 0.6669, 0.5478], ["Si", 0.3335, 0.0005, 0.5482], ["Si", 0.1659, 0.1669, 0.5478], ["Si", 0.3333, 0.5005, 0.5486], ["Si", 0.4992, 0.8333, 0.5479], ["Si", 0.4998, 0.3344, 0.5477], ["Si", 0.6669, 0.6667, 0.5481], ["Si", 0.8333, 1.0, 0.5475], ["Si", 0.6659, 0.1671, 0.5478], ["Si", 0.8327, 0.5006, 0.5487], ["Si", 0.0002, 0.8348, 0.5482], ["Si", 0.0007, 0.3342, 0.5479], ["C", 0.1667, 0.5, 0.534], ["C", 0.3333, 0.8333, 0.534], ["C", 0.1667, 1.0, 0.534], ["C", 0.3333, 0.3333, 0.534], ["C", 0.5, 0.6667, 0.534], ["C", 0.5, 0.1667, 0.534], ["C", 0.6667, 0.5, 0.534], ["C", 0.8333, 0.8333, 0.534], ["C", 0.6667, 1.0, 0.534], ["C", 0.8333, 0.3333, 0.534], ["C", 0.0, 0.6667, 0.534], ["C", 0.0, 0.1667, 0.534], ["Si", 0.1667, 0.5, 0.4923], ["Si", 0.3333, 0.8333, 0.4923], ["Si", 0.1667, 1.0, 0.4923], ["Si", 0.3333, 0.3333, 0.4923], ["Si", 0.5, 0.6667, 0.4923], ["Si", 0.5, 0.1667, 0.4923], ["Si", 0.6667, 0.5, 0.4923], ["Si", 0.8333, 0.8333, 0.4923], ["Si", 0.6667, 1.0, 0.4923], ["Si", 0.8333, 0.3333, 0.4923], ["Si", 0.0, 0.6667, 0.4923], ["Si", 0.0, 0.1667, 0.4923], ["C", 0.1667, 0.6667, 0.4784], ["C", 0.3333, 0.0, 0.4784], ["C", 0.1667, 0.1667, 0.4784], ["C", 0.3333, 0.5, 0.4784], ["C", 0.5, 0.8333, 0.4784], ["C", 0.5, 0.3333, 0.4784], ["C", 0.6667, 0.6667, 0.4784], ["C", 0.8333, 0.0, 0.4784], ["C", 0.6667, 0.1667, 0.4784], ["C", 0.8333, 0.5, 0.4784], ["C", 0.0, 0.8333, 0.4784], ["C", 0.0, 0.3333, 0.4784], ["Si", 0.1667, 0.6667, 0.4369], ["Si", 0.3333, 0.0, 0.4369], ["Si", 0.1667, 0.1667, 0.4369], ["Si", 0.3333, 0.5, 0.4369], ["Si", 0.5, 0.8333, 0.4369], ["Si", 0.5, 0.3333, 0.4369], ["Si", 0.6667, 0.6667, 0.4369], ["Si", 0.8333, 0.0, 0.4369], ["Si", 0.6667, 0.1667, 0.4369], ["Si", 0.8333, 0.5, 0.4369], ["Si", 0.0, 0.8333, 0.4369], ["Si", 0.0, 0.3333, 0.4369], ["C", 1.0, 0.5, 0.4232], ["C", 0.1667, 0.8333, 0.4232], ["C", 0.0, 0.0, 0.4232], ["C", 0.1667, 0.3333, 0.4232], ["C", 0.3333, 0.6667, 0.4232], ["C", 0.3333, 0.1667, 0.4232], ["C", 0.5, 0.5, 0.4232], ["C", 0.6667, 0.8333, 0.4232], ["C", 0.5, 1.0, 0.4232], ["C", 0.6667, 0.3333, 0.4232], ["C", 0.8333, 0.6667, 0.4232], ["C", 0.8333, 0.1667, 0.4232], ["Si", 1.0, 0.5, 0.3815], ["Si", 0.1667, 0.8333, 0.3815], ["Si", 0.0, 0.0, 0.3815], ["Si", 0.1667, 0.3333, 0.3815], ["Si", 0.3333, 0.6667, 0.3815], ["Si", 0.3333, 0.1667, 0.3815], ["Si", 0.5, 0.5, 0.3815], ["Si", 0.6667, 0.8333, 0.3815], ["Si", 0.5, 1.0, 0.3815], ["Si", 0.6667, 0.3333, 0.3815], ["Si", 0.8333, 0.6667, 0.3815], ["Si", 0.8333, 0.1667, 0.3815], ["C", 0.1667, 0.6667, 0.3676], ["C", 0.3333, 0.0, 0.3676], ["C", 0.1667, 0.1667, 0.3676], ["C", 0.3333, 0.5, 0.3676], ["C", 0.5, 0.8333, 0.3676], ["C", 0.5, 0.3333, 0.3676], ["C", 0.6667, 0.6667, 0.3676], ["C", 0.8333, 0.0, 0.3676], ["C", 0.6667, 0.1667, 0.3676], ["C", 0.8333, 0.5, 0.3676], ["C", 0.0, 0.8333, 0.3676], ["C", 0.0, 0.3333, 0.3676], ["H", 0.1667, 0.6667, 0.3441], ["H", 0.3333, 0.0, 0.3441], ["H", 0.1667, 0.1667, 0.3441], ["H", 0.3333, 0.5, 0.3441], ["H", 0.5, 0.8333, 0.3441], ["H", 0.5, 0.3333, 0.3441], ["H", 0.6667, 0.6667, 0.3441], ["H", 0.8333, 0.0, 0.3441], ["H", 0.6667, 0.1667, 0.3441], ["H", 0.8333, 0.5, 0.3441], ["H", 0.0, 0.8333, 0.3441], ["H", 0.0, 0.3333, 0.3441], ["Si", 0.9968, 0.4967, 0.9979], ["Si", 0.1663, 0.8336, 0.9985], ["Si", 0.0012, 0.001, 0.0001], ["Si", 0.1664, 0.3332, 0.0007], ["Si", 0.3368, 0.6704, 0.9997], ["Si", 0.3315, 0.1661, 0.9987], ["Si", 0.5024, 0.5039, 0.9995], ["Si", 0.6663, 0.8387, 0.0003], ["Si", 0.5006, 0.0032, 0.0008], ["Si", 0.6684, 0.3348, 0.9994], ["Si", 0.8327, 0.6667, 0.9994], ["Si", 0.8325, 0.1682, 0.0005], ["C", 0.1656, 0.6649, 0.0123], ["C", 0.3329, 0.0012, 0.0137], ["C", 0.1677, 0.1681, 0.0145], ["C", 0.3339, 0.5009, 0.0136], ["C", 0.5002, 0.8362, 0.0149], ["C", 0.5, 0.3344, 0.0129], ["C", 0.6672, 0.6707, 0.0136], ["C", 0.8339, 0.0018, 0.014], ["C", 0.6675, 0.1695, 0.0146], ["C", 0.8342, 0.5012, 0.0138], ["C", 0.9988, 0.8329, 0.0136], ["C", 0.0004, 0.3338, 0.0139], ["Si", 0.1661, 0.6662, 0.0544], ["Si", 0.3331, 0.0003, 0.055], ["Si", 0.167, 0.1668, 0.0554], ["Si", 0.3334, 0.5001, 0.0552], ["Si", 0.4999, 0.8338, 0.0556], ["Si", 0.4999, 0.3333, 0.0547], ["Si", 0.6668, 0.6674, 0.0551], ["Si", 0.8334, 0.0002, 0.0553], ["Si", 0.6669, 0.1675, 0.0555], ["Si", 0.8338, 0.5003, 0.055], ["Si", 0.9997, 0.833, 0.0549], ["Si", 1.0, 0.3335, 0.0552], ["C", 0.1667, 0.5, 0.0692], ["C", 0.3333, 0.8333, 0.0692], ["C", 0.1667, 1.0, 0.0692], ["C", 0.3333, 0.3333, 0.0692], ["C", 0.5, 0.6667, 0.0692], ["C", 0.5, 0.1667, 0.0692], ["C", 0.6667, 0.5, 0.0692], ["C", 0.8333, 0.8333, 0.0692], ["C", 0.6667, 1.0, 0.0692], ["C", 0.8333, 0.3333, 0.0692], ["C", 0.0, 0.6667, 0.0692], ["C", 0.0, 0.1667, 0.0692], ["Si", 0.1667, 0.5, 0.1108], ["Si", 0.3333, 0.8333, 0.1108], ["Si", 0.1667, 1.0, 0.1108], ["Si", 0.3333, 0.3333, 0.1108], ["Si", 0.5, 0.6667, 0.1108], ["Si", 0.5, 0.1667, 0.1108], ["Si", 0.6667, 0.5, 0.1108], ["Si", 0.8333, 0.8333, 0.1108], ["Si", 0.6667, 1.0, 0.1108], ["Si", 0.8333, 0.3333, 0.1108], ["Si", 0.0, 0.6667, 0.1108], ["Si", 0.0, 0.1667, 0.1108], ["C", 0.1667, 0.6667, 0.1247], ["C", 0.3333, 0.0, 0.1247], ["C", 0.1667, 0.1667, 0.1247], ["C", 0.3333, 0.5, 0.1247], ["C", 0.5, 0.8333, 0.1247], ["C", 0.5, 0.3333, 0.1247], ["C", 0.6667, 0.6667, 0.1247], ["C", 0.8333, 0.0, 0.1247], ["C", 0.6667, 0.1667, 0.1247], ["C", 0.8333, 0.5, 0.1247], ["C", 0.0, 0.8333, 0.1247], ["C", 0.0, 0.3333, 0.1247], ["Si", 0.1667, 0.6667, 0.1663], ["Si", 0.3333, 0.0, 0.1663], ["Si", 0.1667, 0.1667, 0.1663], ["Si", 0.3333, 0.5, 0.1663], ["Si", 0.5, 0.8333, 0.1663], ["Si", 0.5, 0.3333, 0.1663], ["Si", 0.6667, 0.6667, 0.1663], ["Si", 0.8333, 0.0, 0.1663], ["Si", 0.6667, 0.1667, 0.1663], ["Si", 0.8333, 0.5, 0.1663], ["Si", 0.0, 0.8333, 0.1663], ["Si", 0.0, 0.3333, 0.1663], ["C", 1.0, 0.5, 0.18], ["C", 0.1667, 0.8333, 0.18], ["C", 0.0, 0.0, 0.18], ["C", 0.1667, 0.3333, 0.18], ["C", 0.3333, 0.6667, 0.18], ["C", 0.3333, 0.1667, 0.18], ["C", 0.5, 0.5, 0.18], ["C", 0.6667, 0.8333, 0.18], ["C", 0.5, 1.0, 0.18], ["C", 0.6667, 0.3333, 0.18], ["C", 0.8333, 0.6667, 0.18], ["C", 0.8333, 0.1667, 0.18], ["Si", 1.0, 0.5, 0.2217], ["Si", 0.1667, 0.8333, 0.2217], ["Si", 0.0, 0.0, 0.2217], ["Si", 0.1667, 0.3333, 0.2217], ["Si", 0.3333, 0.6667, 0.2217], ["Si", 0.3333, 0.1667, 0.2217], ["Si", 0.5, 0.5, 0.2217], ["Si", 0.6667, 0.8333, 0.2217], ["Si", 0.5, 1.0, 0.2217], ["Si", 0.6667, 0.3333, 0.2217], ["Si", 0.8333, 0.6667, 0.2217], ["Si", 0.8333, 0.1667, 0.2217], ["C", 0.1667, 0.6667, 0.2356], ["C", 0.3333, 0.0, 0.2356], ["C", 0.1667, 0.1667, 0.2356], ["C", 0.3333, 0.5, 0.2356], ["C", 0.5, 0.8333, 0.2356], ["C", 0.5, 0.3333, 0.2356], ["C", 0.6667, 0.6667, 0.2356], ["C", 0.8333, 0.0, 0.2356], ["C", 0.6667, 0.1667, 0.2356], ["C", 0.8333, 0.5, 0.2356], ["C", 0.0, 0.8333, 0.2356], ["C", 0.0, 0.3333, 0.2356], ["H", 0.1667, 0.6667, 0.2591], ["H", 0.3333, 0.0, 0.2591], ["H", 0.1667, 0.1667, 0.2591], ["H", 0.3333, 0.5, 0.2591], ["H", 0.5, 0.8333, 0.2591], ["H", 0.5, 0.3333, 0.2591], ["H", 0.6667, 0.6667, 0.2591], ["H", 0.8333, 0.0, 0.2591], ["H", 0.6667, 0.1667, 0.2591], ["H", 0.8333, 0.5, 0.2591], ["H", 0.0, 0.8333, 0.2591], ["H", 0.0, 0.3333, 0.2591], ["N", 0.1087, 0.996, 0.6887], ["N", 0.2747, 0.6236, 0.804], ["Ge", 0.6532, 0.0205, 0.9432], ["Ge", 0.5063, 0.3437, 0.6611], ["N", 0.6298, 0.0559, 0.8599], ["Ge", 0.2068, 0.6313, 0.8417], ["O", 0.1666, 0.33, 0.9638], ["O", 0.2787, 0.1155, 0.7955], ["O", 0.8852, 0.1491, 0.755], ["O", 0.8333, 0.3191, 0.8622], ["O", 0.3886, 0.7449, 0.7465], ["Ta", 0.6236, 0.5555, 0.7194], ["N", 0.1588, 0.8244, 0.6407], ["O", 0.8275, 0.1624, 0.6371], ["O", 0.4826, 0.7948, 0.6908], ["N", 0.8288, 0.1682, 0.9626], ["O", 0.167, 0.3241, 0.6403], ["N", 0.444, 0.5333, 0.7184], ["N", 0.5237, 0.8758, 0.9147], ["Ta", 0.7082, 0.0672, 0.7784], ["O", 0.0258, 0.9352, 0.7602], ["N", 0.5068, 0.5113, 0.9617], ["N", 0.1841, 0.189, 0.9141], ["O", 0.0058, 0.5006, 0.6396], ["N", 0.4879, 0.3513, 0.911], ["Ge", 0.8193, 0.0098, 0.6546], ["O", 0.2774, 0.2644, 0.855], ["Ge", 0.2931, 0.066, 0.7021], ["Ge", 0.9943, 0.2955, 0.7317], ["Ta", 0.849, 0.8143, 0.7789], ["O", 0.8129, 0.6504, 0.9639], ["N", 0.0388, 0.632, 0.8477], ["N", 0.8473, 0.7032, 0.6422], ["Ge", 0.8255, 0.8241, 0.895], ["O", 0.5095, 0.9365, 0.7919], ["O", 0.6004, 0.1793, 0.693], ["O", 0.8539, 0.7013, 0.8695], ["Ta", 0.4967, 0.6949, 0.9339], ["Ta", 0.8577, 0.5153, 0.8712], ["O", 0.3621, 0.6782, 0.9646], ["O", 0.0237, 0.6987, 0.6873], ["O", 0.626, 0.1306, 0.7493], ["Ta", 0.4429, 0.2794, 0.7755], ["O", 0.7396, 0.6612, 0.7545], ["Ge", 0.3715, 0.6485, 0.7142], ["Ge", 0.841, 0.3358, 0.9386], ["O", 0.4577, 0.1443, 0.858], ["N", 0.5216, 0.5094, 0.6423], ["Ge", 0.0317, 0.8114, 0.8453], ["O", 0.6004, 0.3656, 0.7424], ["Ge", 0.1497, 0.3146, 0.8468], ["Ta", 0.8123, 0.1173, 0.8814], ["Ta", 0.0123, 0.162, 0.9371], ["O", 0.1165, 0.3146, 0.8091], ["Ta", 0.6817, 0.4953, 0.9374], ["Ta", 0.1412, 0.6493, 0.6643], ["Ge", 0.0196, 0.8355, 0.6632], ["O", 0.6762, 0.6884, 0.9157], ["Ta", 0.6483, 0.2352, 0.839], ["N", 0.3555, 0.2523, 0.6892], ["Ge", 0.2418, 0.4494, 0.7855], ["O", 0.3205, 0.1002, 0.742], ["O", 0.3546, 0.9444, 0.6952], ["N", 0.1635, 0.8477, 0.962], ["O", 0.6784, 0.4232, 0.8514], ["O", 0.719, 0.7237, 0.6939], ["O", 0.7837, 0.9195, 0.8692], ["O", 0.331, 0.1931, 0.6378], ["N", 0.6809, 0.3481, 0.9617], ["O", 0.5112, 0.0123, 0.9653], ["O", 0.8355, 0.0162, 0.9173], ["Ge", 0.6877, 0.2769, 0.7242], ["O", 0.7605, 0.1998, 0.8078], ["O", 0.6277, 0.3103, 0.639], ["O", 0.3377, 0.7954, 0.8599], ["O", 0.7453, 0.0322, 0.6873], ["O", 0.6572, 0.8522, 0.9641], ["O", 0.1999, 0.4862, 0.8607], ["O", 0.2029, 0.5799, 0.6968], ["O", 0.646, 0.4463, 0.6886], ["O", 0.5081, 0.9978, 0.6396], ["O", 0.9574, 0.2935, 0.9136], ["O", 0.7472, 0.9082, 0.7874], ["O", 0.8782, 0.3662, 0.7221], ["O", 0.0637, 0.2467, 0.7005], ["Ge", 0.3486, 0.7832, 0.7808], ["Ta", 0.1632, 0.9804, 0.9364], ["N", 0.671, 0.8384, 0.6401], ["O", 0.8989, 0.7534, 0.8115], ["N", 0.0135, 0.0217, 0.9631], ["O", 0.6886, 0.1618, 0.9151], ["N", 0.3928, 0.4179, 0.7812], ["Ta", 0.3517, 0.1991, 0.8866], ["Ge", 0.677, 0.6808, 0.6563], ["Ge", 0.202, 0.9791, 0.7698], ["O", 0.9849, 0.1818, 0.8601], ["O", 0.3067, 0.6735, 0.6392], ["O", 0.9833, 0.4749, 0.9625], ["N", 0.995, 0.023, 0.6431], ["N", 0.3558, 0.5317, 0.914], ["Ta", 0.4504, 0.9545, 0.8841], ["O", 0.5688, 0.282, 0.8039], ["O", 0.9945, 0.8759, 0.9112], ["O", 0.3179, 0.1653, 0.963], ["Ta", 0.5435, 0.9849, 0.6794], ["Ta", 0.1604, 0.1948, 0.6714], ["Ta", 0.3432, 0.3761, 0.9349], ["N", 0.8273, 0.4801, 0.9126], ["N", 0.3144, 0.0104, 0.9042], ["O", 0.1435, 0.4267, 0.752], ["O", 0.2052, 0.823, 0.778]]}, "structure_after_r2scan": {"lattice_angstrom": [[9.228, 5.328, 0.0], [-9.228, 5.328, 0.0], [0.0, 0.0, 45.434]], "sites_fractional": [["Si", 0.0016, 0.5014, 0.6038], ["Si", 0.1668, 0.834, 0.6031], ["Si", 0.9998, 0.0057, 0.6034], ["Si", 0.167, 0.3331, 0.6044], ["Si", 0.3302, 0.6697, 0.604], ["Si", 0.3314, 0.1698, 0.6015], ["Si", 0.5019, 0.5003, 0.6045], ["Si", 0.6638, 0.8342, 0.6027], ["Si", 0.5009, 0.0007, 0.6027], ["Si", 0.6598, 0.3295, 0.6034], ["Si", 0.838, 0.6746, 0.6046], ["Si", 0.8325, 0.1694, 0.6017], ["C", 0.165, 0.667, 0.5885], ["C", 0.3343, 0.0021, 0.5897], ["C", 0.1643, 0.1679, 0.5886], ["C", 0.3337, 0.5018, 0.5912], ["C", 0.4978, 0.833, 0.5891], ["C", 0.4986, 0.3353, 0.5884], ["C", 0.6668, 0.6679, 0.5899], ["C", 0.8313, 0.0004, 0.5889], ["C", 0.6659, 0.1677, 0.5887], ["C", 0.8318, 0.5007, 0.5915], ["C", 0.0015, 0.8386, 0.5894], ["C", 0.0012, 0.3352, 0.5898], ["Si", 0.1665, 0.6666, 0.5477], ["Si", 0.3336, 0.0002, 0.548], ["Si", 0.1659, 0.1667, 0.5476], ["Si", 0.3335, 0.5003, 0.5487], ["Si", 0.4996, 0.833, 0.5478], ["Si", 0.5, 0.3342, 0.5476], ["Si", 0.6667, 0.6667, 0.5482], ["Si", 0.8332, 0.9997, 0.5476], ["Si", 0.6665, 0.1669, 0.5476], ["Si", 0.8332, 0.5004, 0.5488], ["Si", 0.0004, 0.8345, 0.548], ["Si", 0.0009, 0.3341, 0.5481], ["C", 0.1667, 0.5, 0.534], ["C", 0.3333, 0.8333, 0.534], ["C", 0.1667, 1.0, 0.534], ["C", 0.3333, 0.3333, 0.534], ["C", 0.5, 0.6667, 0.534], ["C", 0.5, 0.1667, 0.534], ["C", 0.6667, 0.5, 0.534], ["C", 0.8333, 0.8333, 0.534], ["C", 0.6667, 1.0, 0.534], ["C", 0.8333, 0.3333, 0.534], ["C", 0.0, 0.6667, 0.534], ["C", 0.0, 0.1667, 0.534], ["Si", 0.1667, 0.5, 0.4923], ["Si", 0.3333, 0.8333, 0.4923], ["Si", 0.1667, 1.0, 0.4923], ["Si", 0.3333, 0.3333, 0.4923], ["Si", 0.5, 0.6667, 0.4923], ["Si", 0.5, 0.1667, 0.4923], ["Si", 0.6667, 0.5, 0.4923], ["Si", 0.8333, 0.8333, 0.4923], ["Si", 0.6667, 1.0, 0.4923], ["Si", 0.8333, 0.3333, 0.4923], ["Si", 0.0, 0.6667, 0.4923], ["Si", 0.0, 0.1667, 0.4923], ["C", 0.1667, 0.6667, 0.4784], ["C", 0.3333, 0.0, 0.4784], ["C", 0.1667, 0.1667, 0.4784], ["C", 0.3333, 0.5, 0.4784], ["C", 0.5, 0.8333, 0.4784], ["C", 0.5, 0.3333, 0.4784], ["C", 0.6667, 0.6667, 0.4784], ["C", 0.8333, 0.0, 0.4784], ["C", 0.6667, 0.1667, 0.4784], ["C", 0.8333, 0.5, 0.4784], ["C", 0.0, 0.8333, 0.4784], ["C", 0.0, 0.3333, 0.4784], ["Si", 0.1667, 0.6667, 0.4369], ["Si", 0.3333, 0.0, 0.4369], ["Si", 0.1667, 0.1667, 0.4369], ["Si", 0.3333, 0.5, 0.4369], ["Si", 0.5, 0.8333, 0.4369], ["Si", 0.5, 0.3333, 0.4369], ["Si", 0.6667, 0.6667, 0.4369], ["Si", 0.8333, 0.0, 0.4369], ["Si", 0.6667, 0.1667, 0.4369], ["Si", 0.8333, 0.5, 0.4369], ["Si", 0.0, 0.8333, 0.4369], ["Si", 0.0, 0.3333, 0.4369], ["C", 1.0, 0.5, 0.4232], ["C", 0.1667, 0.8333, 0.4232], ["C", 0.0, 0.0, 0.4232], ["C", 0.1667, 0.3333, 0.4232], ["C", 0.3333, 0.6667, 0.4232], ["C", 0.3333, 0.1667, 0.4232], ["C", 0.5, 0.5, 0.4232], ["C", 0.6667, 0.8333, 0.4232], ["C", 0.5, 1.0, 0.4232], ["C", 0.6667, 0.3333, 0.4232], ["C", 0.8333, 0.6667, 0.4232], ["C", 0.8333, 0.1667, 0.4232], ["Si", 1.0, 0.5, 0.3815], ["Si", 0.1667, 0.8333, 0.3815], ["Si", 0.0, 0.0, 0.3815], ["Si", 0.1667, 0.3333, 0.3815], ["Si", 0.3333, 0.6667, 0.3815], ["Si", 0.3333, 0.1667, 0.3815], ["Si", 0.5, 0.5, 0.3815], ["Si", 0.6667, 0.8333, 0.3815], ["Si", 0.5, 1.0, 0.3815], ["Si", 0.6667, 0.3333, 0.3815], ["Si", 0.8333, 0.6667, 0.3815], ["Si", 0.8333, 0.1667, 0.3815], ["C", 0.1667, 0.6667, 0.3676], ["C", 0.3333, 0.0, 0.3676], ["C", 0.1667, 0.1667, 0.3676], ["C", 0.3333, 0.5, 0.3676], ["C", 0.5, 0.8333, 0.3676], ["C", 0.5, 0.3333, 0.3676], ["C", 0.6667, 0.6667, 0.3676], ["C", 0.8333, 0.0, 0.3676], ["C", 0.6667, 0.1667, 0.3676], ["C", 0.8333, 0.5, 0.3676], ["C", 0.0, 0.8333, 0.3676], ["C", 0.0, 0.3333, 0.3676], ["H", 0.1667, 0.6667, 0.3441], ["H", 0.3333, 0.0, 0.3441], ["H", 0.1667, 0.1667, 0.3441], ["H", 0.3333, 0.5, 0.3441], ["H", 0.5, 0.8333, 0.3441], ["H", 0.5, 0.3333, 0.3441], ["H", 0.6667, 0.6667, 0.3441], ["H", 0.8333, 0.0, 0.3441], ["H", 0.6667, 0.1667, 0.3441], ["H", 0.8333, 0.5, 0.3441], ["H", 0.0, 0.8333, 0.3441], ["H", 0.0, 0.3333, 0.3441], ["Si", 0.9976, 0.494, 0.9978], ["Si", 0.1677, 0.8312, 0.999], ["Si", 0.002, 0.9987, 0.9997], ["Si", 0.1672, 0.3304, 0.0002], ["Si", 0.3379, 0.6678, 0.9995], ["Si", 0.3323, 0.1635, 0.9989], ["Si", 0.5031, 0.5005, 0.9996], ["Si", 0.6668, 0.8353, 0.0002], ["Si", 0.5017, 0.0004, 0.0005], ["Si", 0.6686, 0.3316, 0.9996], ["Si", 0.8322, 0.6629, 0.9992], ["Si", 0.8331, 0.1651, 0.0002], ["C", 0.166, 0.6617, 0.0122], ["C", 0.3334, 0.9983, 0.0136], ["C", 0.1675, 0.165, 0.0144], ["C", 0.3336, 0.4978, 0.0134], ["C", 0.5002, 0.8331, 0.0147], ["C", 0.4996, 0.331, 0.013], ["C", 0.6671, 0.6676, 0.0135], ["C", 0.8338, 0.9983, 0.0139], ["C", 0.6673, 0.1661, 0.0146], ["C", 0.8345, 0.4983, 0.0138], ["C", 0.9974, 0.8294, 0.0135], ["C", 0.0008, 0.3307, 0.0137], ["Si", 0.1666, 0.6659, 0.0545], ["Si", 0.3337, 0.0002, 0.055], ["Si", 0.1672, 0.1668, 0.0553], ["Si", 0.3336, 0.4998, 0.055], ["Si", 0.5002, 0.8336, 0.0555], ["Si", 0.5, 0.3329, 0.0548], ["Si", 0.6671, 0.6672, 0.0551], ["Si", 0.8338, 1.0, 0.0552], ["Si", 0.6672, 0.1672, 0.0555], ["Si", 0.834, 0.5001, 0.055], ["Si", 0.9998, 0.8327, 0.055], ["Si", 0.0004, 0.3333, 0.0551], ["C", 0.1667, 0.5, 0.0692], ["C", 0.3333, 0.8333, 0.0692], ["C", 0.1667, 1.0, 0.0692], ["C", 0.3333, 0.3333, 0.0692], ["C", 0.5, 0.6667, 0.0692], ["C", 0.5, 0.1667, 0.0692], ["C", 0.6667, 0.5, 0.0692], ["C", 0.8333, 0.8333, 0.0692], ["C", 0.6667, 1.0, 0.0692], ["C", 0.8333, 0.3333, 0.0692], ["C", 0.0, 0.6667, 0.0692], ["C", 0.0, 0.1667, 0.0692], ["Si", 0.1667, 0.5, 0.1108], ["Si", 0.3333, 0.8333, 0.1108], ["Si", 0.1667, 1.0, 0.1108], ["Si", 0.3333, 0.3333, 0.1108], ["Si", 0.5, 0.6667, 0.1108], ["Si", 0.5, 0.1667, 0.1108], ["Si", 0.6667, 0.5, 0.1108], ["Si", 0.8333, 0.8333, 0.1108], ["Si", 0.6667, 1.0, 0.1108], ["Si", 0.8333, 0.3333, 0.1108], ["Si", 0.0, 0.6667, 0.1108], ["Si", 0.0, 0.1667, 0.1108], ["C", 0.1667, 0.6667, 0.1247], ["C", 0.3333, 0.0, 0.1247], ["C", 0.1667, 0.1667, 0.1247], ["C", 0.3333, 0.5, 0.1247], ["C", 0.5, 0.8333, 0.1247], ["C", 0.5, 0.3333, 0.1247], ["C", 0.6667, 0.6667, 0.1247], ["C", 0.8333, 0.0, 0.1247], ["C", 0.6667, 0.1667, 0.1247], ["C", 0.8333, 0.5, 0.1247], ["C", 0.0, 0.8333, 0.1247], ["C", 0.0, 0.3333, 0.1247], ["Si", 0.1667, 0.6667, 0.1663], ["Si", 0.3333, 0.0, 0.1663], ["Si", 0.1667, 0.1667, 0.1663], ["Si", 0.3333, 0.5, 0.1663], ["Si", 0.5, 0.8333, 0.1663], ["Si", 0.5, 0.3333, 0.1663], ["Si", 0.6667, 0.6667, 0.1663], ["Si", 0.8333, 0.0, 0.1663], ["Si", 0.6667, 0.1667, 0.1663], ["Si", 0.8333, 0.5, 0.1663], ["Si", 0.0, 0.8333, 0.1663], ["Si", 0.0, 0.3333, 0.1663], ["C", 1.0, 0.5, 0.18], ["C", 0.1667, 0.8333, 0.18], ["C", 0.0, 0.0, 0.18], ["C", 0.1667, 0.3333, 0.18], ["C", 0.3333, 0.6667, 0.18], ["C", 0.3333, 0.1667, 0.18], ["C", 0.5, 0.5, 0.18], ["C", 0.6667, 0.8333, 0.18], ["C", 0.5, 1.0, 0.18], ["C", 0.6667, 0.3333, 0.18], ["C", 0.8333, 0.6667, 0.18], ["C", 0.8333, 0.1667, 0.18], ["Si", 1.0, 0.5, 0.2217], ["Si", 0.1667, 0.8333, 0.2217], ["Si", 0.0, 0.0, 0.2217], ["Si", 0.1667, 0.3333, 0.2217], ["Si", 0.3333, 0.6667, 0.2217], ["Si", 0.3333, 0.1667, 0.2217], ["Si", 0.5, 0.5, 0.2217], ["Si", 0.6667, 0.8333, 0.2217], ["Si", 0.5, 1.0, 0.2217], ["Si", 0.6667, 0.3333, 0.2217], ["Si", 0.8333, 0.6667, 0.2217], ["Si", 0.8333, 0.1667, 0.2217], ["C", 0.1667, 0.6667, 0.2356], ["C", 0.3333, 0.0, 0.2356], ["C", 0.1667, 0.1667, 0.2356], ["C", 0.3333, 0.5, 0.2356], ["C", 0.5, 0.8333, 0.2356], ["C", 0.5, 0.3333, 0.2356], ["C", 0.6667, 0.6667, 0.2356], ["C", 0.8333, 0.0, 0.2356], ["C", 0.6667, 0.1667, 0.2356], ["C", 0.8333, 0.5, 0.2356], ["C", 0.0, 0.8333, 0.2356], ["C", 0.0, 0.3333, 0.2356], ["H", 0.1667, 0.6667, 0.2591], ["H", 0.3333, 0.0, 0.2591], ["H", 0.1667, 0.1667, 0.2591], ["H", 0.3333, 0.5, 0.2591], ["H", 0.5, 0.8333, 0.2591], ["H", 0.5, 0.3333, 0.2591], ["H", 0.6667, 0.6667, 0.2591], ["H", 0.8333, 0.0, 0.2591], ["H", 0.6667, 0.1667, 0.2591], ["H", 0.8333, 0.5, 0.2591], ["H", 0.0, 0.8333, 0.2591], ["H", 0.0, 0.3333, 0.2591], ["N", 0.1144, 0.9839, 0.687], ["N", 0.2773, 0.5933, 0.8045], ["Ge", 0.6532, 0.0101, 0.9429], ["Ge", 0.5115, 0.3338, 0.6608], ["N", 0.6263, 0.0314, 0.8588], ["Ge", 0.2075, 0.6043, 0.8416], ["O", 0.1668, 0.3217, 0.9632], ["O", 0.2649, 0.0718, 0.7912], ["O", 0.8895, 0.124, 0.7545], ["O", 0.8299, 0.2951, 0.8624], ["O", 0.4072, 0.694, 0.749], ["Ta", 0.6179, 0.5237, 0.7191], ["N", 0.1541, 0.8177, 0.64], ["O", 0.8276, 0.1602, 0.6375], ["O", 0.4899, 0.7678, 0.6924], ["N", 0.8273, 0.1606, 0.9622], ["O", 0.1693, 0.319, 0.6405], ["N", 0.4349, 0.4916, 0.7136], ["N", 0.5239, 0.8651, 0.9144], ["Ta", 0.7155, 0.0395, 0.7789], ["O", 0.0212, 0.8801, 0.7557], ["N", 0.5071, 0.505, 0.9616], ["N", 0.1864, 0.1763, 0.9137], ["O", 0.0181, 0.5046, 0.64], ["N", 0.4912, 0.3402, 0.911], ["Ge", 0.8276, 0.0123, 0.6548], ["O", 0.2769, 0.2398, 0.8542], ["Ge", 0.2994, 0.0355, 0.6982], ["Ge", 0.9925, 0.2711, 0.7312], ["Ta", 0.8493, 0.7774, 0.7776], ["O", 0.8122, 0.6433, 0.9637], ["N", 0.0393, 0.6048, 0.8478], ["N", 0.8434, 0.7034, 0.6423], ["Ge", 0.8247, 0.804, 0.8939], ["O", 0.5176, 0.9029, 0.7919], ["O", 0.5753, 0.1308, 0.6945], ["O", 0.8555, 0.681, 0.8694], ["Ta", 0.4955, 0.6824, 0.9339], ["Ta", 0.8559, 0.492, 0.8701], ["O", 0.3616, 0.6724, 0.9641], ["O", 0.022, 0.6888, 0.6872], ["O", 0.626, 0.0979, 0.7503], ["Ta", 0.433, 0.2392, 0.7736], ["O", 0.7206, 0.6204, 0.7555], ["Ge", 0.3705, 0.6155, 0.714], ["Ge", 0.8443, 0.3273, 0.9383], ["O", 0.4596, 0.1243, 0.8593], ["N", 0.5252, 0.5016, 0.6429], ["Ge", 0.0315, 0.7841, 0.8442], ["O", 0.5929, 0.3281, 0.7415], ["Ge", 0.1474, 0.289, 0.8466], ["Ta", 0.8071, 0.0972, 0.8811], ["Ta", 0.0146, 0.1547, 0.9357], ["O", 0.1124, 0.2853, 0.809], ["Ta", 0.6846, 0.4868, 0.937], ["Ta", 0.1517, 0.6527, 0.6655], ["Ge", 0.0155, 0.8234, 0.6629], ["O", 0.6751, 0.6743, 0.9154], ["Ta", 0.6469, 0.2107, 0.8377], ["N", 0.361, 0.2254, 0.6881], ["Ge", 0.2387, 0.4186, 0.785], ["O", 0.3242, 0.0583, 0.7383], ["O", 0.3387, 0.8954, 0.6895], ["N", 0.1575, 0.8389, 0.9624], ["O", 0.682, 0.4036, 0.8484], ["O", 0.7135, 0.6984, 0.6954], ["O", 0.7784, 0.8984, 0.8692], ["O", 0.3277, 0.1895, 0.637], ["N", 0.6802, 0.3412, 0.9619], ["O", 0.5122, 0.0064, 0.9649], ["O", 0.8363, 0.0057, 0.9173], ["Ge", 0.6789, 0.237, 0.724], ["O", 0.7635, 0.1758, 0.8078], ["O", 0.6269, 0.2978, 0.6384], ["O", 0.3345, 0.7727, 0.8598], ["O", 0.7484, 0.0215, 0.688], ["O", 0.6585, 0.8461, 0.9639], ["O", 0.202, 0.4608, 0.8611], ["O", 0.205, 0.5705, 0.6975], ["O", 0.6516, 0.421, 0.6888], ["O", 0.5076, 0.9923, 0.6385], ["O", 0.964, 0.2881, 0.9142], ["O", 0.7656, 0.8876, 0.7869], ["O", 0.8694, 0.3326, 0.7208], ["O", 0.0674, 0.2294, 0.7], ["Ge", 0.3582, 0.7497, 0.7805], ["Ta", 0.1607, 0.9701, 0.9358], ["N", 0.6671, 0.8388, 0.6418], ["O", 0.9035, 0.722, 0.8105], ["N", 0.0138, 0.0137, 0.9626], ["O", 0.6909, 0.1492, 0.9144], ["N", 0.3825, 0.3777, 0.7785], ["Ta", 0.3549, 0.1847, 0.8866], ["Ge", 0.6728, 0.676, 0.6574], ["Ge", 0.2003, 0.9356, 0.7651], ["O", 0.9841, 0.1601, 0.8614], ["O", 0.3173, 0.6807, 0.6395], ["O", 0.9838, 0.4689, 0.9625], ["N", 0.9973, 0.0216, 0.6426], ["N", 0.3567, 0.5181, 0.9145], ["Ta", 0.4464, 0.9353, 0.8831], ["O", 0.5533, 0.2394, 0.8033], ["O", 0.9939, 0.864, 0.9108], ["O", 0.3201, 0.1611, 0.9629], ["Ta", 0.5429, 0.9489, 0.6767], ["Ta", 0.168, 0.1851, 0.6701], ["Ta", 0.3472, 0.363, 0.9356], ["N", 0.8249, 0.463, 0.9121], ["N", 0.3125, 0.9964, 0.9047], ["O", 0.1408, 0.4033, 0.7517], ["O", 0.2156, 0.7866, 0.7736]]}, "definitions": "The barrier for holes is the channel's valence edge less the insulator's, and that for electrons is the insulator's conduction edge less the channel's. By our own rule, the glass's valence edge passes over one filled level for every 20 anions, which in oxides usually puts it 0.2 to 0.7 eV under the highest, and with nitrogen can put it further. Its conduction edge passes over up to as many empty levels that are spread over fewer than ten atoms.", "run_times": ["r²SCAN and HSE06 on the channel's crystal (8 atoms): 8 s on 16 vCPUs (Intel Xeon).", "melt, quench and vibrations of the glass with PET-MAD, 6 runs (107 atoms): 2,219 to 2,381 s each on 4 vCPUs (AMD EPYC).", "r²SCAN relaxation of the glass in the DFT code, 6 runs (107 atoms): 186 to 744 s each on 16 vCPUs (AMD EPYC, Intel Xeon).", "levels of the glass in the DFT code, once with HSE06 and twice with dielectric-dependent PBE0, 6 runs (107 atoms): 331 to 685 s each on 16 vCPUs (AMD EPYC, Intel Xeon).", "melt and quench of the insulator on the channel with PET-MAD, 10 runs (279 atoms): 1,032 to 4,275 s each on 16 vCPUs (AMD EPYC, Intel Xeon).", "r²SCAN relaxation of the stack in the DFT code, 10 runs (375 atoms): 176 to 463 s each on 16 vCPUs (AMD EPYC, Intel Xeon)."]}